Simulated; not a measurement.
{"formula": "LaNb3O9", "space_group": "C2/m", "property": "infrared spectrum", "method": {"name": "r²SCAN, from the harmonic vibrations at Γ and the Born charges", "program": "dft", "known_error": "In our tests of r²SCAN on 200 measured infrared and Raman lines of 41 crystals, half of the frequencies were within 1.6% and nine in ten within 7%, soft ones worst, but no intensity was compared with a measurement."}, "notes": ["By symmetry, the optical modes are 21Ag + 15Bg, seen in Raman spectra alone; and 16Au + 23Bu, seen in infrared spectra alone.", "Only a few kinds of bond are examined in naming a mode's motion, so it may also stretch others.", "The lines are at their harmonic, transverse frequencies, and a negative one is imaginary. Stability away from Γ wasn't calculated. Intensities are areas, averaged over directions and for a mole of the formula as it's written. A relative one has the largest as 100, and is null where symmetry forbids the line. Brackets give the direction of the field that is absorbed. Only the main shares of the kinetic energy are given.", "The remaining notes are on the crystal's structure and ground state.", "The gap in r²SCAN is typically 20 to 30% too narrow, by our tests."], "caution": "Some of these results are doubtful; see the notes after them.", "structure": {"cell": {"a": 16.696, "b": 5.537, "c": 9.747, "beta": 125.32}, "sites": [["La", "4i", 0.1695, 0, 0.0001], ["Nb", "4i", 0.0885, 0, 0.2489], ["Nb", "4i", 0.2412, 0, 0.7294], ["Nb", "4i", 0.4287, 0, 0.2601], ["O", "2a", 0, 0, 0], ["O", "2d", 0, 0.5, 0.5], ["O", "4i", 0.166, 0, 0.4947], ["O", "4i", 0.324, 0, 0.0041], ["O", "8j", 0.0093, 0.2386, 0.7679], ["O", "8j", 0.1641, 0.2432, 0.2298], ["O", "8j", 0.1734, 0.2488, 0.768]], "relaxed_in": "r²SCAN", "starting_structure": "a calculated one from the Materials Project"}, "values": {"infrared_active_lines": 39, "strongest_line_cm-1": null, "as_calculated_for_the_unstable_structure": {"strongest_line_cm-1": 58, "its_intensity_km_per_mol": 5484, "total_intensity_km_per_mol": 33983, "highest_polar_longitudinal_frequency_cm-1": 973, "lines": [{"frequency_cm-1": -65, "symmetry": "Bg", "relative_intensity": null, "raman_active": true, "kinetic_energy": "O 80%, La 18%"}, {"frequency_cm-1": 39, "symmetry": "Bu (⊥ b)", "relative_intensity": 70, "raman_active": false, "kinetic_energy": "O 54%, Nb 36%"}, {"frequency_cm-1": 56, "symmetry": "Bg", "relative_intensity": null, "raman_active": true, "kinetic_energy": "Nb 92%"}, {"frequency_cm-1": 58, "symmetry": "Au (∥ b)", "relative_intensity": 100, "raman_active": false, "kinetic_energy": "O 72%, La 22%"}, {"frequency_cm-1": 83, "symmetry": "Ag", "relative_intensity": null, "raman_active": true, "kinetic_energy": "Nb 91%"}, {"frequency_cm-1": 88, "symmetry": "Au (∥ b)", "relative_intensity": 20, "raman_active": false, "kinetic_energy": "O 37%, Nb 34%, La 30%"}, {"frequency_cm-1": 95, "symmetry": "Bu (⊥ b)", "relative_intensity": 47, "raman_active": false, "kinetic_energy": "La 39%, O 32%, Nb 29%"}, {"frequency_cm-1": 96, "symmetry": "Bg", "relative_intensity": null, "raman_active": true, "kinetic_energy": "O 48%, La 43%"}, {"frequency_cm-1": 102, "symmetry": "Ag", "relative_intensity": null, "raman_active": true, "kinetic_energy": "La 91%"}, {"frequency_cm-1": 105, "symmetry": "Ag", "relative_intensity": null, "raman_active": true, "kinetic_energy": "La 79%, Nb 19%"}, {"frequency_cm-1": 107, "symmetry": "Au (∥ b)", "relative_intensity": 5, "raman_active": false, "kinetic_energy": "O 71%, La 16%"}, {"frequency_cm-1": 108, "symmetry": "Bu (⊥ b)", "relative_intensity": 73, "raman_active": false, "kinetic_energy": "Nb 45%, O 41%"}, {"frequency_cm-1": 115, "symmetry": "Bg", "relative_intensity": null, "raman_active": true, "kinetic_energy": "O 63%, La 32%"}, {"frequency_cm-1": 127, "symmetry": "Ag", "relative_intensity": null, "raman_active": true, "kinetic_energy": "O 79%, Nb 15%"}, {"frequency_cm-1": 135, "symmetry": "Bu (⊥ b)", "relative_intensity": 12, "raman_active": false, "kinetic_energy": "O 86%"}, {"frequency_cm-1": 136, "symmetry": "Au (∥ b)", "relative_intensity": 0, "raman_active": false, "kinetic_energy": "O 89%"}, {"frequency_cm-1": 138, "symmetry": "Bg", "relative_intensity": null, "raman_active": true, "kinetic_energy": "O 92%"}, {"frequency_cm-1": 149, "symmetry": "Au (∥ b)", "relative_intensity": 5, "raman_active": false, "kinetic_energy": "O 97%"}, {"frequency_cm-1": 153, "symmetry": "Bg", "relative_intensity": null, "raman_active": true, "kinetic_energy": "O 88%"}, {"frequency_cm-1": 156, "symmetry": "Ag", "relative_intensity": null, "raman_active": true, "kinetic_energy": "O 68%, Nb 30%"}, {"frequency_cm-1": 160, "symmetry": "Bu (⊥ b)", "relative_intensity": 12, "raman_active": false, "kinetic_energy": "La 47%, O 38%"}, {"frequency_cm-1": 172, "symmetry": "Bg", "relative_intensity": null, "raman_active": true, "kinetic_energy": "O 99%"}, {"frequency_cm-1": 172, "symmetry": "Bu (⊥ b)", "relative_intensity": 3, "raman_active": false, "kinetic_energy": "Nb 42%, O 37%, La 21%"}, {"frequency_cm-1": 191, "symmetry": "Au (∥ b)", "relative_intensity": 1, "raman_active": false, "kinetic_energy": "O 96%"}, {"frequency_cm-1": 196, "symmetry": "Ag", "relative_intensity": null, "raman_active": true, "kinetic_energy": "O 90%"}, {"frequency_cm-1": 205, "symmetry": "Au (∥ b)", "relative_intensity": 0, "raman_active": false, "kinetic_energy": "O 97%"}, {"frequency_cm-1": 205, "symmetry": "Bu (⊥ b)", "relative_intensity": 36, "raman_active": false, "kinetic_energy": "O 55%, Nb 39%"}, {"frequency_cm-1": 215, "symmetry": "Bu (⊥ b)", "relative_intensity": 2, "raman_active": false, "kinetic_energy": "O 97%"}, {"frequency_cm-1": 221, "symmetry": "Ag", "relative_intensity": null, "raman_active": true, "kinetic_energy": "Nb 53%, O 40%"}, {"frequency_cm-1": 229, "symmetry": "Au (∥ b)", "relative_intensity": 1, "raman_active": false, "kinetic_energy": "O 93%"}, {"frequency_cm-1": 261, "symmetry": "Bg", "relative_intensity": null, "raman_active": true, "kinetic_energy": "O 86%"}, {"frequency_cm-1": 264, "symmetry": "Ag", "relative_intensity": null, "raman_active": true, "kinetic_energy": "O 51%, Nb 49%"}, {"frequency_cm-1": 283, "symmetry": "Au (∥ b)", "relative_intensity": 2, "raman_active": false, "kinetic_energy": "O 99%"}, {"frequency_cm-1": 284, "symmetry": "Bu (⊥ b)", "relative_intensity": 0, "raman_active": false, "kinetic_energy": "O 50%, Nb 50%"}, {"frequency_cm-1": 289, "symmetry": "Au (∥ b)", "relative_intensity": 1, "raman_active": false, "kinetic_energy": "Nb 69%, O 31%"}, {"frequency_cm-1": 292, "symmetry": "Ag", "relative_intensity": null, "raman_active": true, "kinetic_energy": "Nb 72%, O 26%"}, {"frequency_cm-1": 293, "symmetry": "Bg", "relative_intensity": null, "raman_active": true, "kinetic_energy": "Nb 70%, O 29%"}, {"frequency_cm-1": 296, "symmetry": "Bu (⊥ b)", "relative_intensity": 2, "raman_active": false, "kinetic_energy": "Nb 59%, O 40%"}, {"frequency_cm-1": 301, "symmetry": "Au (∥ b)", "relative_intensity": 0, "raman_active": false, "kinetic_energy": "Nb 72%, O 26%"}, {"frequency_cm-1": 303, "symmetry": "Bu (⊥ b)", "relative_intensity": 0, "raman_active": false, "kinetic_energy": "Nb 76%, O 24%"}, {"frequency_cm-1": 306, "symmetry": "Bu (⊥ b)", "relative_intensity": 6, "raman_active": false, "kinetic_energy": "O 77%, Nb 23%"}, {"frequency_cm-1": 311, "symmetry": "Ag", "relative_intensity": null, "raman_active": true, "kinetic_energy": "O 63%, Nb 36%"}, {"frequency_cm-1": 315, "symmetry": "Bg", "relative_intensity": null, "raman_active": true, "kinetic_energy": "O 92%"}, {"frequency_cm-1": 318, "symmetry": "Bu (⊥ b)", "relative_intensity": 0, "raman_active": false, "kinetic_energy": "O 61%, Nb 38%"}, {"frequency_cm-1": 324, "symmetry": "Bg", "relative_intensity": null, "raman_active": true, "kinetic_energy": "Nb 64%, O 34%"}, {"frequency_cm-1": 335, "symmetry": "Ag", "relative_intensity": null, "raman_active": true, "kinetic_energy": "Nb 58%, O 41%"}, {"frequency_cm-1": 337, "symmetry": "Au (∥ b)", "relative_intensity": 0, "raman_active": false, "kinetic_energy": "O 94%"}, {"frequency_cm-1": 340, "symmetry": "Ag", "relative_intensity": null, "raman_active": true, "kinetic_energy": "Nb 68%, O 29%"}, {"frequency_cm-1": 388, "symmetry": "Au (∥ b)", "relative_intensity": 0, "raman_active": false, "kinetic_energy": "O 85%"}, {"frequency_cm-1": 397, "symmetry": "Ag", "relative_intensity": null, "raman_active": true, "kinetic_energy": "O 97%"}, {"frequency_cm-1": 398, "symmetry": "Bu (⊥ b)", "relative_intensity": 0, "raman_active": false, "kinetic_energy": "O 93%"}, {"frequency_cm-1": 414, "symmetry": "Bu (⊥ b)", "relative_intensity": 0, "raman_active": false, "kinetic_energy": "O 95%"}, {"frequency_cm-1": 422, "symmetry": "Ag", "relative_intensity": null, "raman_active": true, "kinetic_energy": "O 86%"}, {"frequency_cm-1": 423, "symmetry": "Bg", "relative_intensity": null, "raman_active": true, "kinetic_energy": "O 95%"}, {"frequency_cm-1": 439, "symmetry": "Ag", "relative_intensity": null, "raman_active": true, "kinetic_energy": "O 92%"}, {"frequency_cm-1": 454, "symmetry": "Ag", "relative_intensity": null, "raman_active": true, "kinetic_energy": "O 62%, Nb 37%"}, {"frequency_cm-1": 481, "symmetry": "Bu (⊥ b)", "relative_intensity": 1, "raman_active": false, "kinetic_energy": "O 89%"}, {"frequency_cm-1": 508, "symmetry": "Ag", "relative_intensity": null, "raman_active": true, "kinetic_energy": "O 85%", "motion": "stretches Nb–O"}, {"frequency_cm-1": 522, "symmetry": "Bg", "relative_intensity": null, "raman_active": true, "kinetic_energy": "O 99%", "motion": "stretches Nb–O"}, {"frequency_cm-1": 533, "symmetry": "Bu (⊥ b)", "relative_intensity": 15, "raman_active": false, "kinetic_energy": "O 96%", "motion": "stretches Nb–O"}, {"frequency_cm-1": 535, "symmetry": "Bu (⊥ b)", "relative_intensity": 43, "raman_active": false, "kinetic_energy": "O 99%", "motion": "stretches Nb–O"}, {"frequency_cm-1": 547, "symmetry": "Au (∥ b)", "relative_intensity": 63, "raman_active": false, "kinetic_energy": "O 99%", "motion": "stretches Nb–O"}, {"frequency_cm-1": 562, "symmetry": "Bg", "relative_intensity": null, "raman_active": true, "kinetic_energy": "O 95%", "motion": "stretches Nb–O"}, {"frequency_cm-1": 570, "symmetry": "Ag", "relative_intensity": null, "raman_active": true, "kinetic_energy": "O 98%", "motion": "stretches Nb–O"}, {"frequency_cm-1": 574, "symmetry": "Bu (⊥ b)", "relative_intensity": 56, "raman_active": false, "kinetic_energy": "O 98%", "motion": "stretches Nb–O"}, {"frequency_cm-1": 576, "symmetry": "Au (∥ b)", "relative_intensity": 8, "raman_active": false, "kinetic_energy": "O 98%", "motion": "stretches Nb–O"}, {"frequency_cm-1": 596, "symmetry": "Au (∥ b)", "relative_intensity": 2, "raman_active": false, "kinetic_energy": "O 92%", "motion": "stretches Nb–O"}, {"frequency_cm-1": 608, "symmetry": "Bg", "relative_intensity": null, "raman_active": true, "kinetic_energy": "O 94%", "motion": "stretches Nb–O"}, {"frequency_cm-1": 611, "symmetry": "Bu (⊥ b)", "relative_intensity": 5, "raman_active": false, "kinetic_energy": "O 94%", "motion": "stretches Nb–O"}, {"frequency_cm-1": 618, "symmetry": "Ag", "relative_intensity": null, "raman_active": true, "kinetic_energy": "O 91%", "motion": "stretches Nb–O"}, {"frequency_cm-1": 868, "symmetry": "Bu (⊥ b)", "relative_intensity": 22, "raman_active": false, "kinetic_energy": "O 99%", "motion": "stretches Nb–O"}, {"frequency_cm-1": 889, "symmetry": "Ag", "relative_intensity": null, "raman_active": true, "kinetic_energy": "O 97%", "motion": "stretches Nb–O"}, {"frequency_cm-1": 902, "symmetry": "Bu (⊥ b)", "relative_intensity": 3, "raman_active": false, "kinetic_energy": "O 96%", "motion": "stretches Nb–O"}, {"frequency_cm-1": 946, "symmetry": "Ag", "relative_intensity": null, "raman_active": true, "kinetic_energy": "O 97%", "motion": "stretches Nb–O"}, {"frequency_cm-1": 948, "symmetry": "Bu (⊥ b)", "relative_intensity": 0, "raman_active": false, "kinetic_energy": "O 97%", "motion": "stretches Nb–O"}]}}, "ground_state": {"method": "r²SCAN", "program": "dft", "energy_above_hull_meV_per_atom": 26, "magnetic_order": "none"}, "notes_on_the_results": {"notes": ["No line or strength counts as a value, since the structure is unstable.", "The Born charges, as means over directions and each element's atoms, are 4.09 for La, 8.46 for Nb and −3.27 for O. A line's dipole needn't follow from the mean Born charges, since their principal values run from −7.94 to −1.00 for O.", "An imaginary frequency means that in r²SCAN the crystal would distort along that vibration. Moving the atoms along the vibration at 65i cm⁻¹ would lower the space group to P-1.", "The polar mode at 39 cm⁻¹ is so soft that a small error in the forces would move it far.", "The remaining notes are on the crystal's structure and ground state.", "The crystal lies 26 meV per atom above another structure of this formula, one from Alexandria in space group P2_1/m."]}, "run_times": {"this_property": ["r²SCAN DFPT Γ-point phonons, permittivity and Born charges with their ground state (26 atoms, 45 k-points, further k-points of its own for the field's response): 89 s on 16 vCPUs (AMD EPYC)."]}}